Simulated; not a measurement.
{"formula": "Na3In3OsO8", "space_group": "R-3m", "property": "band gap", "method": {"name": "HSE06, without phonons or spin–orbit coupling", "program": "dft", "known_error": "In our one test on a magnet of a 4d or 5d metal HSE06's gap was about 2 eV wider than the measured one, and in 44 magnetic insulators of 3d metals it missed by 0.7 eV on average."}, "notes": ["The least direct gap is taken within one spin.", "HSE06's band edges were sought on its k-mesh, at points where the ground state's bands lie at or near their edges, and where its own levels pointed to a narrower gap. So a place that symmetry doesn't fix is usually taken from those bands, and is only rough.", "HSE06 with spin–orbit coupling isn't set up here for magnets.", "Spin–orbit coupling, which is left out, may change this gap.", "Coordinates of k are in the reciprocal axes of the conventional cell.", "The remaining notes are on the crystal's structure and ground state.", "The magnetic orders were compared without spin–orbit coupling, which is strong on Os, and can change which is lowest.", "r²SCAN can choose the wrong magnetic order, or give one to a crystal that really has none."], "caution": "Some of these results are doubtful; see the notes after them.", "values": {"band_gap_eV": 1.09, "gap_type": "indirect", "valence_top_at": "near k = (0.31, 0.32, 0.04)", "conduction_bottom_at": "Γ", "least_direct_gap_eV": 1.32, "least_direct_gap_at": "Γ", "band_gap_with_spin_orbit_eV": null}, "structure": {"cell": {"a": 6.462, "c": 16.23}, "sites": [["Na", "9d", 0.5, 0, 0.5], ["In", "9e", 0.5, 0, 0], ["Os", "3a", 0, 0, 0], ["O", "6c", 0, 0, 0.262], ["O", "18h", 0.1545, 0.8455, 0.0655]], "relaxed_in": "r²SCAN", "starting_structure": "a calculated one from the Alexandria database"}, "ground_state": {"method": "r²SCAN", "program": "dft", "energy_above_hull_meV_per_atom": 63, "band_gap_eV": 0.34, "band_gap_with_spin_orbit_eV": 0.0, "magnetic_order": "ferromagnetic", "kind_of_order_is_decided_in_this_method": false}, "notes_on_the_results": {"notes": ["Both edges belong to the minority spin.", "HSE06's state is the lower of two that were found with the d or f orbitals filled differently, by 21 meV per atom.", "HSE06 can hold up moments and open a false gap in a compound of a 4d or 5d metal that is really a metal, as many ruthenates and molybdates are.", "The remaining notes are on the crystal's structure and ground state.", "The magnetic order is undecided, since the lowest states are too close to rank with confidence.", "By the formula's charges, its Os has four 5d electrons, and in an octahedron spin–orbit coupling usually leaves such an ion with no moment (J = 0). So the real crystal may well have no moments on Os, and no order of them. In our tests K₂OsBr₆ and Ba₂YIrO₆ kept their moments even with the coupling, though both are really non-magnetic (Warzanowski et al., doi:10.1103/PhysRevB.108.125120, 2023; and Hammerath et al., arXiv:1707.06027, 2017)."]}, "run_times": {"this_property": ["HSE06 single point with band energies (15 atoms, 50 k-points, bands at 3 k-points, spin-polarised): 2.2 min on 16 vCPUs (Intel Xeon).", "PBEsol+U single point, 2 runs (15 atoms, 16 k-points, spin-polarised): 6 to 7 s each on 4 vCPUs (Intel Xeon).", "PBEsol+U search for the lowest filling of the orbitals (15 atoms, 16 k-points, spin-polarised, light settings): 84 s on 4 vCPUs (Intel Xeon).", "HSE06 single point with band energies (15 atoms, 50 k-points, bands at 3 k-points, spin-polarised): 60 s on 16 vCPUs (AMD EPYC).", "Together these used 58 vCPU-minutes."]}}